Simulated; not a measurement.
{"formula": "Ga2S3", "space_group": "Cc", "property": "relaxed structure and ground state", "method": {"name": "rev-vdW-DF2", "program": "VASP 6.6.1", "in_general": "The crystal is relaxed with density functional theory in VASP, a plane-wave PAW code, using rev-vdW-DF2, a nonlocal van der Waals functional, with spin. DFT starts from a learned potential's guess (PET-MAD or PET-OMat) where that lies near the starting structure, and from the starting structure too where the guess goes far. A few collinear magnetic orders are tried wherever a moment survives, and the relaxation keeps the starting symmetry unless such an order lowers it. All this is at 0 K, for perfectly ordered crystals, without zero-point energy, spin–orbit coupling or a Hubbard U. VASP gives the energies, forces and stresses, and our own optimiser moves the atoms and the cell, with the stress corrected for the finite cutoff."}, "structure": {"cell": {"a": 11.166, "b": 6.425, "c": 7.077, "beta": 121.02}, "sites": [["Ga", "4a", 0, 0.0675, 0], ["Ga", "4a", 0.1587, 0.4031, 0.4912], ["S", "4a", 0.0235, 0.4181, 0.1067], ["S", "4a", 0.2073, 0.0846, 0.6335], ["S", "4a", 0.3619, 0.4012, 0.1141]], "relaxed_in": "rev-vdW-DF2", "starting_structure": "a measured one from the Crystallography Open Database", "before_relaxation": {"space_group": "Cc", "cell": {"a": 11.107, "b": 6.395, "c": 7.021, "beta": 121.17}, "sites": [["Ga", "4a", 0, 0.0679, 0], ["Ga", "4a", 0.1581, 0.4023, 0.4905], ["S", "4a", 0.0262, 0.416, 0.1072], ["S", "4a", 0.2053, 0.0861, 0.6318], ["S", "4a", 0.3625, 0.4075, 0.1157]]}}, "values": {"volume_Å3_per_atom": 21.76, "density_g_per_cm3": 3.6, "formation_energy_eV_per_atom": -0.702, "band_gap_eV": 1.62, "least_direct_gap_eV": 1.62, "magnetic_order": "none"}, "measured": ["Measured at 294 K: a = 11.107 Å, b = 6.395 Å, c = 7.021 Å and β = 121.17° (Zeitschrift für Kristallographie - New Crystal Structures 216, 327, 2001; COD 8101056). The relaxed volume is 2.0% larger. In the measured cell, the relaxed fractional coordinates put every atom within 0.05 Å of its measured place."], "notes_on_the_results": {"notes": ["Relaxed Ga₂S₃: space group Cc, 10 atoms in the primitive cell, 21.76 Å³ per atom, 3.60 g/cm³", "Neighbours: Ga1 has 4 S (1 at 2.22, 1 at 2.34 and 2 at 2.35 Å) [GaS₄ tetrahedron, angles 101 to 117°]. Ga2 has 4 S at 2.22 to 2.35 Å [GaS₄ tetrahedron, angles 104 to 115°]. S1 has 3 Ga (1 at 2.34 and 2 at 2.35 Å). S2 has 2 Ga at 2.22 Å (105° apart). S3 has 3 Ga (1 at 2.33, 1 at 2.34 and 1 at 2.35 Å). The shortest Ga–Ga distance is 3.52 Å.", "Formation energy: −0.702 eV per atom, from α-Ga (space group Cmce) and orthorhombic S₈ (space group Fddd).", "Magnetism: no moments survive from a start with parallel spins.", "Band gap (rev-vdW-DF2): 1.62 eV, direct, at Γ."]}, "run_times": {"this_calculation": ["VASP, rev-vdW-DF2 single point, 2 runs (10 atoms): 66 s (100 k-points) and 69 s (3×3×3 k-mesh, spin-polarised, light settings) on 16 vCPUs (Intel Xeon).", "The learned potential PET-OMat, finite-difference Hessian to precondition DFT's relaxation (10 atoms): 10 s on 4 vCPUs (Intel Xeon).", "VASP, rev-vdW-DF2 relaxation (10 atoms, 3×3×3 k-mesh, 3 steps): 1.7 min on 16 vCPUs (Intel Xeon).", "VASP, rev-vdW-DF2 single point with band energies (10 atoms, 48 k-points, bands at 113 k-points): 1.8 min on 16 vCPUs (Intel Xeon).", "Together these used 93 vCPU-minutes."]}}